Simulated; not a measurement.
{"material": "amorphous SiO₂/largely crystalline HfO₂ with an oxide layer of La, at 10.9×10¹⁴ cations/cm²", "family": "thinner and thicker dipole layers between amorphous silica and largely crystalline hafnia", "design": {"dopant": "La", "codopant": null, "share": 50, "cations": 12}, "added_cations_1e14_per_cm2": {"La": 10.88}, "method": "Learned potentials made this structure. NEP89 quenched the two films, and PET-MAD relaxed them, and then, with every mass set to 25 u, melted the middle of the stack at 5000 K, held it at 3200 K for 4.5 ps, cooled it to 1400 K in 9 ps and then to 100 K, and relaxed it. r²SCAN at 500 eV (PAW, Γ point, dipole correction) then relaxed it for up to 12 steps, towards 0.12 eV/Å. Atoms tagged 0 stayed where the potentials put them, and those tagged 2 moved as one body. The undoped stacks' and crystalline oxides' values were calculated beforehand in the DFT code, with the same PAW files. A threshold shift is the vacuum step of a blank, which is the same stack with a layer of HfO₂, less this stack's. The blank's layer has as many cations as this one. What HSE06 adds to the blank is taken from a blank with eight. No cell was tested for whether bonds still join the silica to the hafnia.", "check_against_measurements": "At this dose the method failed its check. With La, Al and Y, mean shifts from the blank were 0.37 V off, where predicting no shift gives 0.29, though the three came out in the measured order. From the stack with no layer, which wasn't the check's zero, they were 0.20 V off. The measured values were interpolated or scaled from other doses, and the other elements and quantities are unchecked at this one. Measured with La alone, in other stacks: −55 mV for each 10¹⁴/cm² (Suarez-Segovia et al., IEEE Electron Device Letters), and −0.35 V from a cap of unknown dose (Sato et al., VLSI Symposium 2008).", "limits": "There is no silicon channel, gate metal or fixed charge, and the layer was put at the interface by hand. The potentials have no explicit long-range electrostatics. PET-MAD's energies favour large dipoles more than r²SCAN's do, so it probably exaggerates differences between layers. The slab's free faces can set its gap. The melt's height is fixed by an assumed volume for each oxide, which the added thickness mostly repeats.", "note": "This is one small glass. Its step scatters from glass to glass by 0.6 to 1.2 V, depending on the layer, so only the mean of many is a prediction. A state's shares are as the DFT code divides it among the atoms, and another division would give other shares.", "zero_of_the_shifts": "The blank only adds HfO₂ to HfO₂, which should shift nothing, yet its vacuum step lies 0.41 ± 0.05 V from that of the stack with no layer, for an unknown cause. So the zero of these shifts is unsure by about that much, and those from the blank were mostly more negative than the measured ones.", "threshold_shift_of_all_cells_V": {"mean": -0.911, "standard_error": 0.063, "cells": 128, "mean_from_the_stack_with_no_layer": -0.501}, "r2SCAN": {"vacuum_step_hafnia_less_silica_eV": 0.636, "slab_gap_eV": 3.517, "highest_filled_state_shares": {"O": 0.96, "Si": 0.0, "Hf": 0.04, "La": 0.0}, "lowest_empty_state_shares": {"O": 0.54, "Si": 0.11, "Hf": 0.0, "La": 0.35}, "threshold_shift_V": -2.323, "largest_force_left_eV_per_angstrom": 0.33, "dopants": {"La": {"effective_coordination_number": 5.1, "oxygen_bond_angstrom": 2.392, "share_of_its_oxygens_on_Si": 0.4, "share_of_its_oxygens_on_Hf": 0.46}}, "Si_O_Si_bridges": 41, "oxygens_on_one_Si": 14, "O_O_bonds": 0}, "structure_from_the_learned_potentials": {"cell_angstrom": [10.5, 10.5, 31.0], "elements": "O O O O O Si O Si O O O O Si O Si O Si O Si O O O O Si O Si Si Si O Si O O O Si O Si Si O Si Si O O Si O O Si O Si O O O O O O O Si Si O O O O Si O O O O O O Si O O Si O Hf O O O O Hf Hf O O Hf O O Hf O O Hf O Hf O O O O O Hf O Hf O O O O O O O Hf O O O Hf Hf Hf O O Hf O Hf Hf O O O Hf Hf Hf O O O O O O Hf Hf Hf O O Hf O O O O O O Hf O O La O La O O O O O O La La O O La La La La O La O O O O La O La La O", "tags": "000101110101011001100000000101101110000000101101110011000101111110111101122221211211221121212222121122221221211221121212221111222112111211111212111111111111111111111111111111", "positions_angstrom": [[1.98, 3.914, 7.95], [7.871, 2.614, 8.067], [5.545, 5.747, 6.571], [4.913, 10.416, 11.97], [4.013, 0.08, 5.991], [9.727, 5.997, 14.731], [5.827, 1.57, 13.801], [2.038, 5.121, 11.083], [9.98, 6.447, 5.19], [7.537, 3.364, 12.885], [4.756, 4.007, 8.339], [3.85, 2.569, 10.658], [0.583, 4.335, 8.679], [7.215, 9.776, 9.606], [4.216, 9.036, 11.458], [0.914, 9.46, 8.929], [7.845, 2.907, 6.452], [0.041, 7.305, 14.069], [2.113, 10.426, 9.54], [8.814, 4.104, 5.931], [8.344, 1.584, 5.617], [6.611, 7.559, 8.248], [1.002, 4.284, 5.536], [5.262, 9.753, 6.607], [1.362, 9.98, 6.415], [8.335, 0.04, 6.139], [10.143, 5.045, 6.03], [8.248, 10.26, 10.766], [5.351, 8.254, 5.984], [4.807, 5.117, 15.269], [9.073, 9.001, 11.323], [2.798, 0.661, 8.243], [7.721, 5.811, 11.748], [2.499, 2.157, 11.531], [10.423, 5.396, 16.043], [9.176, 7.733, 5.828], [5.084, 4.227, 6.77], [10.095, 8.07, 7.125], [2.203, 3.553, 6.361], [0.196, 9.522, 7.48], [6.27, 3.27, 6.202], [4.989, 9.603, 8.194], [6.186, 0.228, 12.954], [9.394, 0.018, 7.394], [9.037, 1.017, 10.06], [4.523, 3.909, 9.967], [2.123, 1.965, 6.056], [6.586, 2.973, 14.189], [1.67, 1.125, 10.545], [8.447, 3.545, 10.519], [6.756, 10.362, 6.478], [8.835, 9.25, 5.21], [5.484, 4.2, 14.101], [3.991, 8.085, 12.726], [10.26, 2.956, 8.852], [2.582, 0.539, 6.644], [6.294, 7.138, 6.701], [2.989, 9.412, 10.462], [7.734, 7.048, 6.02], [2.28, 1.704, 13.049], [5.914, 4.129, 10.77], [7.361, 4.256, 11.5], [5.253, 4.467, 16.676], [5.326, 8.24, 10.515], [3.487, 5.112, 10.37], [10.331, 5.324, 7.632], [8.16, 6.487, 14.854], [0.807, 5.299, 9.972], [8.827, 2.462, 9.369], [5.807, 9.07, 17.092], [3.7, 4.014, 5.953], [6.038, 8.787, 9.152], [2.281, 8.92, 16.093], [1.819, 7.302, 24.283], [5.317, 0.619, 25.81], [0.069, 0.932, 23.984], [5.316, 3.426, 25.748], [6.856, 4.999, 20.086], [8.82, 2.052, 24.278], [5.355, 1.072, 20.306], [5.069, 6.61, 18.401], [1.817, 0.619, 25.806], [3.509, 3.647, 21.678], [5.302, 6.66, 15.128], [5.321, 8.679, 25.756], [5.32, 7.303, 24.287], [8.707, 8.91, 17.236], [1.813, 10.094, 21.632], [3.57, 9.967, 25.382], [1.716, 7.598, 22.134], [0.071, 9.969, 25.38], [5.38, 7.596, 22.122], [3.569, 0.933, 23.99], [8.82, 5.866, 25.808], [5.314, 5.865, 25.81], [7.073, 8.711, 23.805], [8.827, 1.096, 20.336], [0.069, 6.185, 23.988], [7.126, 8.955, 21.613], [3.55, 7.656, 20.327], [1.818, 5.865, 25.804], [3.569, 6.186, 23.988], [1.815, 3.426, 25.743], [7.068, 6.187, 23.995], [3.52, 2.31, 20.112], [3.562, 3.455, 23.793], [0.066, 4.715, 25.372], [8.656, 1.875, 18.266], [0.069, 8.706, 23.802], [7.04, 2.411, 20.27], [0.136, 3.636, 21.641], [3.565, 4.716, 25.374], [5.318, 2.051, 24.281], [8.898, 2.287, 22.067], [3.5, 5.097, 20.104], [7.07, 9.969, 25.386], [5.273, 2.301, 22.095], [1.818, 2.051, 24.274], [3.627, 9.064, 21.725], [1.822, 8.677, 25.752], [8.818, 3.427, 25.747], [0.064, 3.457, 23.79], [1.767, 6.365, 20.486], [5.288, 6.335, 20.462], [10.483, 8.957, 21.66], [8.805, 10.122, 21.888], [7.067, 3.46, 23.795], [7.069, 0.936, 23.996], [8.821, 8.678, 25.76], [9.908, 4.923, 13.466], [5.602, 1.479, 18.231], [7.067, 4.716, 25.379], [6.981, 3.749, 21.749], [1.857, 0.968, 20.111], [8.819, 7.561, 22.104], [8.824, 0.62, 25.807], [8.773, 6.173, 20.27], [1.808, 2.3, 22.106], [5.229, 4.843, 21.95], [10.397, 10.233, 19.926], [0.193, 2.316, 20.044], [3.578, 8.709, 23.8], [10.457, 7.571, 20.104], [8.82, 7.305, 24.288], [3.748, 10.257, 19.953], [7.141, 10.37, 19.953], [7.277, 0.258, 16.989], [0.196, 4.997, 19.957], [6.823, 3.454, 18.124], [7.375, 2.742, 15.562], [7.128, 7.54, 20.097], [1.657, 3.608, 11.604], [5.397, 10.112, 21.84], [0.28, 1.884, 15.354], [3.191, 5.237, 15.267], [2.415, 7.343, 14.414], [9.958, 6.896, 11.792], [1.796, 4.851, 21.925], [7.467, 0.536, 11.981], [10.38, 2.707, 13.432], [7.111, 7.147, 17.14], [6.467, 7.304, 13.297], [3.816, 8.685, 18.064], [1.767, 6.289, 12.113], [10.262, 3.724, 17.773], [1.82, 0.221, 18.174], [8.82, 4.794, 21.737], [1.907, 3.042, 17.39], [6.565, 9.493, 13.906], [2.238, 1.203, 16.111], [8.588, 5.558, 18.308], [3.17, 4.901, 17.789], [0.331, 8.738, 17.941], [1.956, 6.829, 18.389]]}, "structure_after_r2SCAN": {"cell_angstrom": [10.5, 10.5, 31.0], "elements": "O O O O O Si O Si O O O O Si O Si O Si O Si O O O O Si O Si Si Si O Si O O O Si O Si Si O Si Si O O Si O O Si O Si O O O O O O O Si Si O O O O Si O O O O O O Si O O Si O Hf O O O O Hf Hf O O Hf O O Hf O O Hf O Hf O O O O O Hf O Hf O O O O O O O Hf O O O Hf Hf Hf O O Hf O Hf Hf O O O Hf Hf Hf O O O O O O Hf Hf Hf O O Hf O O O O O O Hf O O La O La O O O O O O La La O O La La La La O La O O O O La O La La O", "tags": "000101110101011001100000000101101110000000101101110011000101111110111101122221211211221121212222121122221221211221121212221111222112111211111212111111111111111111111111111111", "positions_angstrom": [[1.98, 3.914, 7.95], [7.871, 2.614, 8.067], [5.545, 5.747, 6.571], [4.963, 10.525, 11.842], [4.013, 0.08, 5.991], [9.475, 5.92, 14.48], [5.964, 1.442, 13.867], [2.016, 5.17, 11.068], [9.98, 6.447, 5.19], [7.37, 3.41, 12.773], [4.756, 4.007, 8.339], [3.78, 2.557, 10.604], [0.583, 4.335, 8.679], [7.23, 9.804, 9.555], [4.227, 9.146, 11.388], [0.914, 9.46, 8.929], [7.845, 2.907, 6.452], [-0.219, 7.267, 13.892], [2.067, 10.483, 9.538], [8.814, 4.104, 5.931], [8.344, 1.584, 5.617], [6.611, 7.559, 8.248], [1.002, 4.284, 5.536], [5.262, 9.753, 6.607], [1.362, 9.98, 6.415], [8.335, 0.04, 6.139], [10.143, 5.045, 6.03], [8.28, 10.28, 10.704], [5.351, 8.254, 5.984], [4.11, 4.766, 14.718], [9.167, 9.055, 11.18], [2.798, 0.661, 8.243], [7.545, 5.872, 11.551], [2.447, 2.181, 11.523], [10.137, 5.257, 15.778], [9.176, 7.733, 5.828], [5.084, 4.227, 6.77], [10.095, 8.07, 7.125], [2.203, 3.553, 6.361], [0.196, 9.522, 7.48], [6.27, 3.27, 6.202], [4.989, 9.603, 8.194], [6.233, 0.187, 12.866], [9.394, 0.018, 7.394], [9.052, 1.058, 10.034], [4.462, 3.893, 9.945], [2.123, 1.965, 6.056], [6.328, 3.051, 14.003], [1.578, 1.193, 10.498], [8.461, 3.592, 10.5], [6.756, 10.362, 6.478], [8.835, 9.25, 5.21], [4.984, 3.928, 13.595], [3.933, 8.216, 12.637], [10.26, 2.956, 8.852], [2.582, 0.539, 6.644], [6.294, 7.138, 6.701], [2.986, 9.503, 10.428], [7.734, 7.048, 6.02], [2.229, 1.64, 12.998], [5.89, 4.054, 10.648], [7.287, 4.295, 11.394], [4.089, 3.861, 16.057], [5.326, 8.282, 10.492], [3.476, 5.132, 10.369], [10.331, 5.324, 7.632], [7.901, 6.371, 14.579], [0.785, 5.286, 9.949], [8.824, 2.495, 9.363], [4.942, 8.766, 16.459], [3.7, 4.014, 5.953], [6.052, 8.803, 9.141], [1.819, 9.114, 15.604], [0.863, 7.055, 23.695], [4.36, 0.372, 25.222], [-0.888, 0.685, 23.396], [4.36, 3.179, 25.16], [5.921, 4.768, 19.547], [7.864, 1.805, 23.69], [4.399, 0.834, 19.774], [4.145, 6.309, 17.788], [0.86, 0.372, 25.218], [2.55, 3.439, 21.08], [4.877, 6.22, 14.796], [4.364, 8.432, 25.169], [4.364, 7.056, 23.699], [7.817, 8.723, 16.813], [0.86, 9.852, 21.127], [2.614, 9.721, 24.794], [0.765, 7.352, 21.546], [-0.886, 9.723, 24.792], [4.474, 7.334, 21.529], [2.612, 0.686, 23.402], [7.863, 5.62, 25.22], [4.358, 5.618, 25.222], [6.117, 8.464, 23.217], [7.857, 0.852, 19.778], [-0.888, 5.938, 23.4], [6.172, 8.684, 21.014], [2.652, 7.418, 19.794], [0.861, 5.619, 25.216], [2.612, 5.939, 23.4], [0.859, 3.179, 25.155], [6.112, 5.94, 23.407], [2.601, 2.057, 19.595], [2.606, 3.209, 23.205], [-0.89, 4.468, 24.785], [7.685, 1.554, 17.744], [-0.888, 8.459, 23.214], [6.07, 2.162, 19.698], [-0.818, 3.427, 21.066], [2.609, 4.469, 24.786], [4.361, 1.805, 23.693], [7.922, 2.051, 21.488], [2.514, 4.869, 19.446], [6.114, 9.722, 24.798], [4.342, 2.069, 21.534], [0.861, 1.804, 23.686], [2.684, 8.828, 21.182], [0.866, 8.43, 25.164], [7.861, 3.181, 25.159], [-0.892, 3.21, 23.202], [0.832, 6.156, 19.907], [4.312, 6.064, 19.87], [9.532, 8.725, 21.094], [7.837, 9.863, 21.312], [6.111, 3.213, 23.207], [6.113, 0.69, 23.409], [7.864, 8.431, 25.172], [9.692, 4.931, 13.149], [4.564, 1.152, 17.644], [6.111, 4.47, 24.791], [6.027, 3.498, 21.18], [0.898, 0.79, 19.664], [7.86, 7.298, 21.507], [7.867, 0.373, 25.22], [7.884, 5.908, 19.731], [0.836, 2.065, 21.508], [4.246, 4.604, 21.354], [9.484, 10.043, 19.415], [-0.796, 2.116, 19.476], [2.621, 8.463, 23.212], [9.511, 7.37, 19.521], [7.864, 7.058, 23.7], [2.773, 10.043, 19.467], [6.167, 10.109, 19.384], [6.363, -0.02, 16.462], [-0.737, 4.813, 19.422], [5.79, 3.27, 17.623], [6.974, 3.257, 15.438], [6.202, 7.291, 19.447], [1.671, 3.666, 11.618], [4.46, 9.867, 21.289], [-0.298, 1.885, 14.942], [2.566, 5.159, 14.448], [2.211, 7.507, 14.102], [9.821, 6.885, 11.614], [0.863, 4.631, 21.355], [7.532, 0.538, 11.944], [10.086, 2.67, 13.051], [6.316, 6.906, 16.832], [6.219, 7.158, 13.198], [3.024, 8.578, 17.629], [1.686, 6.458, 11.919], [9.299, 3.319, 17.166], [0.909, 0.121, 17.704], [7.876, 4.545, 21.187], [1.083, 2.948, 17.102], [6.506, 9.389, 13.747], [1.786, 1.166, 15.871], [7.69, 5.189, 17.783], [2.045, 4.943, 17.01], [-0.534, 8.679, 17.428], [1.067, 6.91, 17.835]]}, "run_times": ["melt and quench of 2 cells with the learned potential PET-MAD, 64 runs (174 atoms): 2,395 to 6,739 s each on 4 vCPUs (AMD EPYC, Intel Xeon).", "r²SCAN relaxation, 128 runs (174 atoms): 139 to 1,175 s each on 16 vCPUs (AMD EPYC, Intel Xeon).", "HSE06 single point, 4 runs (174 atoms): 492 to 1,382 s each on 16 vCPUs (AMD EPYC, Intel Xeon)."]}